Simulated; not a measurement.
{"formula": "V2MnRh9", "space_group": "P4/mmm", "property": "electric field gradients and quadrupole couplings", "method": {"name": "r²SCAN", "program": "dft", "known_error": "In our tests on 74 crystals, none a known magnet or with a U, 83 quadrupole couplings lay typically 10% from the measured ones, but small ones can be far off, and in four salts with nearly degenerate d orbitals Fe's Mössbauer splittings were mostly 1.6 to 3 times too large."}, "notes": ["The gradients are for atoms at rest. Vzz is the tensor's principal value of largest size. A coupling is the size of eQVzz/h, for the isotope's tabulated quadrupole moment Q (Stone, IAEA, INDC(NDS)-0833, 2021). A site's number counts its element's sites in the structure's order.", "The gradients are those of the magnetic state, whose order, uneven filling of the orbitals or slight distortion can give a site a gradient or an asymmetry that the structure's symmetry forbids. Where it makes a site's atoms differ, the largest is given. An NQR line leaves out the hyperfine field of that order, which would split it.", "The remaining notes are on the crystal's structure and ground state.", "r²SCAN can give a metal moments that are too large, or that the real one lacks, and can choose the wrong order."], "caution": "Some of these results are doubtful; see the notes after them.", "structure": {"cell": {"a": 3.784, "c": 11.354}, "sites": [["V", "2g", 0, 0, 0.3298], ["Mn", "1a", 0, 0, 0], ["Rh", "1c", 0.5, 0.5, 0], ["Rh", "2e", 0, 0.5, 0.5], ["Rh", "2h", 0.5, 0.5, 0.3358], ["Rh", "4i", 0, 0.5, 0.1726]], "relaxed_in": "r²SCAN", "starting_structure": "a calculated one from the Alexandria database"}, "values": {"sites": {"V": {"Vzz_1e21_V_per_m2": 0.05, "asymmetry": 0.0, "Vzz_axis": "along c", "isotope": "51V", "quadrupole_coupling_size_MHz": 0.062, "highest_NQR_line_MHz": 0.013}, "Mn": {"Vzz_1e21_V_per_m2": 0.44, "asymmetry": 0.0, "isotope": "55Mn", "quadrupole_coupling_size_MHz": 3.51, "highest_NQR_line_MHz": 1.05}, "Rh1": {"Vzz_1e21_V_per_m2": -0.4, "asymmetry": 0.0}, "Rh2": {"Vzz_1e21_V_per_m2": -2.79, "asymmetry": 0.23}, "Rh3": {"Vzz_1e21_V_per_m2": -2.95, "asymmetry": 0.0}, "Rh4": {"Vzz_1e21_V_per_m2": -2.04, "asymmetry": 0.26}}}, "ground_state": {"method": "r²SCAN", "program": "dft", "energy_above_hull_meV_per_atom": 0, "magnetic_order": "antiferromagnetic", "kind_of_order_is_decided_in_this_method": false}, "notes_on_the_results": {"notes": ["At V, a coarser mesh of k-points changes the gradient by 59%.", "By Löwdin's projections, V's d orbitals hold 3.78 electrons, and dxy + dx²−y² − (dxz + dyz)/2 − dz² is +0.02, with z along the axis of Vzz. These counts move charge from anions to cations, so they compare only between sites with like neighbours, and to about 0.03 electron. A positive imbalance makes Vzz more positive, but uneven p orbitals, which aren't counted, often outweigh it.", "At Mn, Rh1, Rh2, Rh3 and Rh4, a coarser mesh of k-points may change the gradient by up to a quarter, or by 0.04 × 10²¹ V/m² where it is small.", "The remaining notes are on the crystal's structure and ground state.", "The magnetic order is undecided, since the lowest states are too close to rank with confidence."]}, "run_times": {"this_property": ["r²SCAN single point with electric field gradients, 2 runs (24 atoms, spin-polarised): 92 s (324 k-points) and 1.7 min (576 k-points) on 16 vCPUs (Intel Xeon).", "r²SCAN single point (24 atoms, 324 k-points, spin-polarised): 2.0 min on 16 vCPUs (Intel Xeon).", "Together these used 85 vCPU-minutes."]}}